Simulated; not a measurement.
{"formula": "LaTaO4", "space_group": "Cmc2_1", "property": "a calculation that gave no result", "of": {"calculation": "a search for hops in a learned potential", "settings": {"ion": "O", "by": "vacancy"}}, "method": {"name": "a search for hops in a learned potential, for the crystal as relaxed in r²SCAN", "program": "UPET 0.3.1, and the DFT code"}, "notes": ["The remaining notes are on the crystal's structure and ground state.", "In a wide-gap oxide of Ti, V, Nb, Ta, Mo or W, the gap in r²SCAN is typically 0 to 15% below the measured edge of absorption, by our tests."], "caution": "Some of these results are doubtful; see the notes after them.", "structure": {"cell": {"a": 3.952, "b": 14.707, "c": 5.649}, "sites": [["La", "4a", 0, 0.1712, 0], ["Ta", "4a", 0, 0.4148, 0.0473], ["O", "4a", 0, 0.0865, 0.5801], ["O", "4a", 0, 0.301, 0.2536], ["O", "4a", 0, 0.3367, 0.7804], ["O", "4a", 0, 0.4692, 0.3901]], "relaxed_in": "r²SCAN", "starting_structure": "a measured one from the Crystallography Open Database"}, "ground_state": {"method": "r²SCAN", "program": "dft", "energy_above_hull_meV_per_atom": 0, "magnetic_order": "none"}, "notes_on_the_results": {"notes": ["No barrier is given for O by vacancies, since the search in the learned potential failed to reach the saddle of a hop that may decide the barrier, and a second search, in PET-OMat, gave no sound path either. So DFT had no sound path to calculate. The search ran in the learned potential PET-MAD, in a supercell of 72 atoms that repeats every 11.0 Å, with the crystal's lattice held. The vacancy and its saddles were then relaxed again in a cell of 288 atoms (16.4 Å), whose energies are given. The potential has no notion of charge. The vacancy is lowest at O2. It is 0.12 eV higher when spread out, with 2 O atoms off their sites in place of 3, whose sites span 5.57 Å; 0.30 eV higher when spread out, with 2 O atoms off their sites in place of 3, whose sites span 5.57 Å; 0.37 eV higher at O1; and 0.38 eV higher at O4. Energies are counted from the vacancy's lowest form. The vacancy's lowest hops are one from O2 to the spread-out form on O3/O3/O4, in which 3 atoms move together, by 2.72, 2.09 and 1.47 Å, with its saddle at 0.30 eV; one from the spread-out form on O3/O3/O4 to the spread-out form on O3/O3/O4, of 1.29 Å, at 0.30 eV; one from the spread-out form on O3/O3/O4 to O3, in which 2 atoms move together, by 1.21 and 0.87 Å, at 0.40 eV; one from O2 to O3, of 2.72 Å in the bc plane, at 0.40 eV; one from the spread-out form on O3/O3/O4 to O4, in which 2 atoms move together, by 1.47 and 0.89 Å, at 0.42 eV. Of 40 candidate hops, 18 were followed to a saddle. As the potential relaxes them, without DFT, the hops that it followed to a saddle cross the crystal along c at 0.64 eV, which is at best an upper limit. That figure doesn't count as a value. Halfway along, and roughly relaxed by the potential in the smaller cell, one hop whose saddle wasn't reached lies at 0.59 eV. The search broke down there, so that is no result. The search was then repeated with PET-OMat as the potential. As the potential relaxes them, without DFT, the hops that it followed to a saddle cross the crystal along c at 0.50 eV, which is at best an upper limit. That figure doesn't count as a value. Halfway along, and roughly relaxed by the potential in the smaller cell, 2 hops whose saddles weren't reached lie at 0.22 eV and 0.46 eV. The search broke down there, so that is no result. Every barrier, place, length and energy here, but the perfect crystal's, comes from structures that the learned potential relaxed and DFT didn't. Fixed settings of the search for hops, unless a run says otherwise: BFGS relaxes the defect's forms to 0.015 eV/Å or for 150 steps, whichever comes first. A band starts with 5 to 9 images between its ends, and has springs of 1 eV/Å² and the improved tangent. FIRE moves it to 0.3 eV/Å or for 25 steps, and then, with its top image climbing and looser limits for the others, to 0.04 eV/Å or for 80 steps. A band that passes a resting place is split there. A top image that hasn't settled is then moved on its own, by BFGS. A hop is given up if its ends relax to other places, if over 0.12 eV/Å is left on its top image, or if an atom jumps over 2.2 Å between images. In a larger cell BFGS relaxes each form and saddle to 0.01 eV/Å or for 110 steps, with a saddle kept from moving along its band. Any band still running 120 minutes into the search is stopped, and so is any relaxation at 180 minutes. Within one search, any second potential only recalculates the energies, with no atom moved, and its figures aren't given here.", "In hindsight, the atoms don't move in step in the hop whose moves are 2.72, 2.09 and 1.47 Å, though they're said to move together. At the top of its path, at least one of them has under a third of the fastest one's pace, for the length of its move."]}, "run_times": {"this_calculation": ["The learned potential PET-MAD, relaxations and nudged elastic bands for a vacancy's hops (71 atoms, at least 18 paths, minima and saddles relaxed again with 287 atoms): 28 min on 16 vCPUs (Intel Xeon).", "The learned potential PET-OMat, relaxations and nudged elastic bands for a vacancy's hops (71 atoms, at least 23 paths, minima and saddles relaxed again with 287 atoms): 33 min on 16 vCPUs (AMD EPYC).", "Together these used 16 vCPU-hours."]}}